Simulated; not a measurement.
{"material": "amorphous SiO₂/largely crystalline HfO₂ with an oxide layer of 75% Na and 25% Mo", "family": "dipole layers between amorphous silica and largely crystalline hafnia", "design": {"dopant": "Na", "codopant": "Mo", "share": 25}, "added_cations_1e14_per_cm2": {"Mo": 1.81, "Na": 5.44}, "method": "Learned potentials made this structure. NEP89 quenched the two films, and PET-MAD relaxed them, and then, with every mass set to 25 u, melted the middle of the stack at 5000 K, held it at 3200 K for 4.5 ps, cooled it to 1400 K in 9 ps and then to 100 K, and relaxed it. r²SCAN at 500 eV (PAW, Γ point, dipole correction) then relaxed it for up to 12 steps, towards 0.12 eV/Å. Atoms tagged 0 stayed where the potentials put them, and those tagged 2 moved as one body. The undoped stacks' and crystalline oxides' values were calculated beforehand in the DFT code, with the same PAW files. A threshold shift is the vacuum step of a blank, which is the same stack with a layer of HfO₂, less this stack's.", "check_against_measurements": "This method missed its check: for six elements, differences between mean shifts were 0.32 V off, where 0.25 was allowed and predicting no change gives 0.44. That supports a large change's direction, and not its size. The other quantities are unchecked. No measured shift was compared for Mo. No measured shift was compared for Na.", "limits": "There is no silicon channel, gate metal or fixed charge, and the layer was put at the interface by hand. The potentials have no explicit long-range electrostatics. PET-MAD's energies favour large dipoles more than r²SCAN's do, so it probably exaggerates differences between layers. The slab's free faces can set its gap. The melt's height is fixed by an assumed volume for each oxide, which the added thickness mostly repeats.", "note": "This is one small glass. Its step scatters from glass to glass by 0.6 to 1.2 V, depending on the layer, so only the mean of many is a prediction. A state's shares are as the DFT code divides it among the atoms, and another division would give other shares.", "zero_of_the_shifts": "The blank only adds HfO₂ to HfO₂, which should shift nothing, yet its vacuum step lies 0.26 ± 0.05 V from that of the stack with no layer, for an unknown cause. So the zero of these shifts is unsure by about that much, and those from the blank were mostly more negative than the measured ones.", "threshold_shift_of_all_cells_V": {"mean": -1.388, "standard_error": 0.07, "cells": 127, "mean_from_the_stack_with_no_layer": -1.122}, "r2SCAN": {"vacuum_step_hafnia_less_silica_eV": -0.958, "slab_gap_eV": 3.158, "highest_filled_state_shares": {"O": 0.93, "Si": 0.05, "Hf": 0.0, "Mo": 0.0, "Na": 0.01}, "lowest_empty_state_shares": {"O": 0.36, "Si": 0.0, "Hf": 0.07, "Mo": 0.56, "Na": 0.01}, "threshold_shift_V": -0.561, "largest_force_left_eV_per_angstrom": 0.09, "dopants": {"Mo": {"effective_coordination_number": 4.04, "oxygen_bond_angstrom": 1.789, "share_of_its_oxygens_on_Si": 0.22, "share_of_its_oxygens_on_Hf": 0.44}, "Na": {"effective_coordination_number": 3.73, "oxygen_bond_angstrom": 2.371, "share_of_its_oxygens_on_Si": 0.7, "share_of_its_oxygens_on_Hf": 0.22}}, "Si_O_Si_bridges": 44, "oxygens_on_one_Si": 8, "O_O_bonds": 0}, "structure_from_the_learned_potentials": {"cell_angstrom": [10.5, 10.5, 29.0], "elements": "O Si O Si O O O Si O O Si Si O O Si Si O Si O Si O O O O O O Si O O Si Si O Si O O O O O O O O O Si O Si Si Si Si O O O O O O O O Si Si O O O O Si Si O O Si O O O O Si O O Hf O Hf O O O O O O O Hf Hf O Hf O O O O O O O O O O O Hf O Hf O O O Hf Hf O Hf O Hf O O O O Hf O O O O O Hf Hf Hf O Hf O Hf O O O O O Hf Hf O Hf Hf Hf O Hf O Hf O Mo O Na O Na O Na O Na O O Na O Mo O O Na", "tags": "10011010111001110001011000111001110010000001100101111000100010110011111012112111111111122212211122222221211122212221212122211111222121122221112211111111111111111", "positions_angstrom": [[6.748, 2.11, 12.087], [8.084, 5.656, 6.591], [2.458, 1.23, 7.787], [1.43, 1.79, 13.666], [4.188, 6.129, 9.892], [4.621, 7.228, 5.496], [2.371, 2.891, 9.87], [8.967, 0.831, 7.175], [4.138, 7.156, 12.22], [6.038, 8.453, 10.709], [2.828, 3.313, 11.373], [7.81, 8.662, 6.792], [7.625, 8.585, 8.425], [9.162, 8.134, 10.114], [3.221, 6.356, 11.166], [6.774, 9.378, 9.61], [8.011, 5.58, 8.219], [2.859, 3.557, 5.758], [8.404, 7.239, 6.264], [7.369, 5.284, 11.744], [5.014, 1.647, 7.234], [10.389, 10.406, 11.014], [0.458, 2.883, 14.418], [6.356, 9.006, 6.16], [0.539, 3.223, 7.955], [4.599, 8.04, 7.959], [5.8, 2.888, 11.066], [8.555, 5.76, 10.73], [6.791, 6.636, 12.414], [5.016, 5.669, 5.91], [3.93, 6.607, 8.385], [7.987, 10.319, 10.111], [1.236, 7.425, 9.198], [2.696, 4.893, 11.682], [9.648, 1.973, 6.226], [4.716, 5.544, 7.488], [1.707, 2.584, 12.248], [10.43, 6.488, 8.943], [6.643, 5.344, 5.826], [5.637, 10.237, 8.749], [2.336, 6.854, 8.143], [2.965, 3.714, 7.369], [6.07, 1.26, 8.38], [8.51, 2.702, 20.173], [5.659, 7.855, 12.222], [10.417, 3.417, 6.437], [4.815, 8.59, 6.43], [9.757, 0.375, 12.477], [9.85, 0.458, 8.47], [9.325, 1.983, 12.36], [8.64, 9.996, 13.104], [2.832, 1.456, 14.331], [1.898, 7.14, 10.685], [3.967, 4.629, 5.163], [7.546, 1.38, 7.733], [0.984, 8.976, 9.035], [7.989, 2.645, 13.006], [3.644, 0.997, 6.645], [3.87, 9.921, 6.215], [9.304, 4.615, 6.206], [4.287, 2.734, 11.612], [1.226, 3.705, 5.454], [8.892, 6.6, 9.372], [0.84, 3.924, 15.6], [8.76, 9.914, 6.387], [3.258, 1.998, 5.398], [9.618, 9.78, 9.711], [5.654, 8.871, 13.399], [5.879, 2.278, 9.596], [8.211, 4.278, 12.726], [9.347, 7.261, 15.081], [2.073, 2.758, 8.322], [0.039, 4.699, 19.273], [3.248, 9.121, 22.015], [8.72, 3.805, 18.161], [10.137, 2.208, 18.175], [1.496, 8.006, 22.301], [1.524, 7.393, 20.13], [5.31, 0.207, 19.239], [1.63, 8.222, 15.614], [5.279, 2.011, 15.775], [6.741, 2.917, 18.294], [4.934, 2.56, 20.226], [3.443, 2.212, 18.122], [3.415, 1.072, 19.784], [3.341, 6.572, 19.657], [4.375, 9.993, 16.448], [10.246, 0.093, 23.404], [8.495, 4.191, 23.83], [4.994, 4.19, 23.837], [3.288, 7.623, 17.946], [8.498, 1.385, 23.779], [1.498, 9.445, 23.827], [4.933, 7.914, 20.153], [7.628, 2.321, 14.518], [1.572, 2.19, 20.051], [10.245, 9.121, 22.014], [8.494, 9.443, 23.83], [4.995, 6.634, 23.78], [3.247, 5.341, 23.406], [10.243, 1.344, 21.819], [3.248, 0.09, 23.406], [1.493, 6.635, 23.772], [2.985, 9.835, 19.039], [1.492, 1.386, 23.776], [3.293, 1.212, 16.249], [10.142, 6.677, 19.512], [7.759, 4.252, 16.339], [6.746, 0.091, 23.406], [3.248, 3.871, 22.015], [8.494, 2.755, 22.304], [1.71, 0.185, 16.746], [6.742, 3.872, 22.016], [3.248, 1.344, 21.824], [4.996, 9.442, 23.833], [9.995, 0.945, 19.711], [6.74, 6.595, 21.824], [6.417, 7.893, 17.943], [6.743, 9.122, 22.014], [0.388, 9.867, 19.135], [10.245, 6.593, 21.819], [8.494, 8.006, 22.303], [6.744, 5.34, 23.408], [4.797, 9.059, 18.143], [5.272, 5.461, 19.54], [1.518, 8.973, 17.788], [2.886, 4.735, 18.897], [1.343, 3.439, 18.379], [1.498, 4.193, 23.829], [3.247, 6.594, 21.822], [4.999, 1.385, 23.782], [8.216, 0.164, 19.402], [8.497, 6.632, 23.774], [4.815, 3.842, 18.511], [6.783, 6.89, 19.61], [10.247, 3.869, 22.014], [4.996, 8.004, 22.305], [1.497, 2.755, 22.302], [10.247, 5.341, 23.403], [0.119, 7.449, 17.797], [6.831, 1.467, 19.724], [0.64, 7.435, 13.085], [4.995, 2.754, 22.306], [6.744, 1.346, 21.822], [0.54, 7.105, 14.764], [2.079, 3.252, 16.4], [1.996, 0.139, 9.95], [6.215, 4.45, 10.998], [3.708, 8.815, 14.509], [0.642, 0.436, 13.363], [6.781, 0.079, 14.236], [5.112, 4.496, 16.678], [0.034, 4.316, 12.267], [8.187, 5.658, 18.762], [8.525, 7.762, 20.22], [8.847, 7.933, 12.553], [10.344, 4.277, 16.803], [6.245, 3.526, 15.528], [5.818, 4.317, 14.081], [1.164, 5.327, 14.815], [7.774, 6.658, 16.513]]}, "structure_after_r2SCAN": {"cell_angstrom": [10.5, 10.5, 29.0], "elements": "O Si O Si O O O Si O O Si Si O O Si Si O Si O Si O O O O O O Si O O Si Si O Si O O O O O O O O O Si O Si Si Si Si O O O O O O O O Si Si O O O O Si Si O O Si O O O O Si O O Hf O Hf O O O O O O O Hf Hf O Hf O O O O O O O O O O O Hf O Hf O O O Hf Hf O Hf O Hf O O O O Hf O O O O O Hf Hf Hf O Hf O Hf O O O O O Hf Hf O Hf Hf Hf O Hf O Hf O Mo O Na O Na O Na O Na O O Na O Mo O O Na", "tags": "10011010111001110001011000111001110010000001100101111000100010110011111012112111111111122212211122222221211122212221212122211111222121122221112211111111111111111", "positions_angstrom": [[6.822, 2.135, 12.109], [8.084, 5.656, 6.591], [2.458, 1.23, 7.787], [1.617, 1.684, 13.805], [4.184, 6.112, 9.883], [4.621, 7.228, 5.496], [2.346, 2.853, 9.899], [8.967, 0.831, 7.175], [4.179, 7.125, 12.209], [6.046, 8.451, 10.715], [2.866, 3.284, 11.394], [7.81, 8.662, 6.792], [7.625, 8.585, 8.425], [9.176, 8.153, 10.114], [3.232, 6.343, 11.17], [6.779, 9.379, 9.617], [8.011, 5.58, 8.219], [2.859, 3.557, 5.758], [8.404, 7.239, 6.264], [7.412, 5.301, 11.773], [5.014, 1.647, 7.234], [10.406, 10.442, 11.016], [0.675, 2.746, 14.644], [6.356, 9.006, 6.16], [0.539, 3.223, 7.955], [4.599, 8.04, 7.959], [5.862, 2.892, 11.075], [8.555, 5.788, 10.734], [6.83, 6.65, 12.447], [5.016, 5.669, 5.91], [3.93, 6.607, 8.385], [7.987, 10.325, 10.117], [1.239, 7.425, 9.203], [2.718, 4.87, 11.68], [9.648, 1.973, 6.226], [4.716, 5.544, 7.488], [1.878, 2.547, 12.412], [10.43, 6.488, 8.943], [6.643, 5.344, 5.826], [5.637, 10.237, 8.749], [2.336, 6.854, 8.143], [2.965, 3.714, 7.369], [6.07, 1.26, 8.38], [8.811, 2.656, 20.441], [5.687, 7.852, 12.237], [10.417, 3.417, 6.437], [4.815, 8.59, 6.43], [9.855, 0.392, 12.52], [9.85, 0.458, 8.47], [9.424, 2.008, 12.453], [8.752, 9.989, 13.142], [2.976, 1.273, 14.519], [1.903, 7.124, 10.691], [3.967, 4.629, 5.163], [7.546, 1.38, 7.733], [0.984, 8.976, 9.035], [8.055, 2.664, 13.043], [3.644, 0.997, 6.645], [3.87, 9.921, 6.215], [9.304, 4.615, 6.206], [4.343, 2.731, 11.59], [1.226, 3.705, 5.454], [8.898, 6.61, 9.378], [1.091, 3.823, 15.793], [8.76, 9.914, 6.387], [3.258, 1.998, 5.398], [9.615, 9.8, 9.726], [5.673, 8.883, 13.405], [5.926, 2.276, 9.605], [8.269, 4.296, 12.747], [9.61, 7.175, 15.279], [2.073, 2.758, 8.322], [0.338, 4.644, 19.488], [3.551, 9.059, 22.286], [9.007, 3.74, 18.392], [10.441, 2.164, 18.422], [1.799, 7.945, 22.572], [1.824, 7.336, 20.386], [5.612, 0.17, 19.487], [1.888, 8.055, 15.882], [5.451, 2.061, 15.946], [7.035, 2.854, 18.562], [5.224, 2.509, 20.489], [3.724, 2.159, 18.348], [3.705, 1.035, 20.035], [3.65, 6.516, 19.922], [4.689, 9.971, 16.692], [10.549, 0.032, 23.675], [8.798, 4.13, 24.101], [5.297, 4.129, 24.108], [3.588, 7.574, 18.216], [8.801, 1.324, 24.05], [1.801, 9.384, 24.099], [5.235, 7.857, 20.42], [7.736, 2.339, 14.562], [1.879, 2.17, 20.305], [10.548, 9.059, 22.286], [8.798, 9.381, 24.101], [5.298, 6.572, 24.051], [3.55, 5.279, 23.677], [10.546, 1.282, 22.09], [3.551, 0.028, 23.678], [1.796, 6.573, 24.044], [3.309, 9.776, 19.325], [1.795, 1.325, 24.047], [3.536, 1.156, 16.454], [10.428, 6.606, 19.801], [8.047, 4.128, 16.544], [7.049, 0.03, 23.677], [3.551, 3.81, 22.286], [8.797, 2.694, 22.575], [2.01, 0.072, 17.004], [7.045, 3.81, 22.287], [3.551, 1.282, 22.095], [5.299, 9.38, 24.104], [10.299, 0.924, 19.981], [7.044, 6.533, 22.095], [6.711, 7.843, 18.21], [7.046, 9.061, 22.285], [0.743, 9.866, 19.451], [10.548, 6.532, 22.091], [8.798, 7.945, 22.575], [7.047, 5.278, 23.679], [5.097, 9.026, 18.394], [5.563, 5.394, 19.819], [1.808, 8.9, 18.101], [3.185, 4.692, 19.128], [1.65, 3.395, 18.607], [1.802, 4.131, 24.101], [3.55, 6.533, 22.093], [5.302, 1.323, 24.053], [8.533, 0.127, 19.663], [8.8, 6.57, 24.045], [5.114, 3.785, 18.769], [7.072, 6.829, 19.872], [10.55, 3.808, 22.286], [5.299, 7.942, 22.576], [1.8, 2.694, 22.573], [10.55, 5.279, 23.674], [0.362, 7.435, 18.108], [7.134, 1.408, 19.994], [0.912, 7.432, 13.285], [5.298, 2.692, 22.578], [7.047, 1.284, 22.093], [0.797, 7.019, 14.947], [2.356, 3.184, 16.585], [2.009, 0.134, 9.974], [6.253, 4.46, 11.039], [3.915, 8.772, 14.774], [0.766, 0.404, 13.372], [6.889, 0.057, 14.264], [5.458, 4.514, 16.974], [0.173, 4.227, 12.694], [8.467, 5.588, 19.008], [8.813, 7.689, 20.493], [9.06, 7.911, 12.62], [10.626, 4.218, 17.009], [6.477, 3.541, 15.725], [6.032, 4.441, 14.353], [1.344, 5.202, 14.926], [8.095, 6.6, 16.805]]}, "run_times": ["melt and quench of 2 cells with the learned potential PET-MAD, 64 runs (161 atoms): 1,928 to 7,036 s each on 4 vCPUs (AMD EPYC, Intel Xeon).", "r²SCAN relaxation, 127 runs (161 atoms): 103 to 718 s each on 16 vCPUs (AMD EPYC, Intel Xeon).", "HSE06 single point, 4 runs (161 atoms): 745 to 790 s each on 16 vCPUs (AMD EPYC, Intel Xeon)."]}